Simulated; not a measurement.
{"formula": "NiNpF6", "space_group": "Fm-3m", "property": "a calculation that gave no result", "of": {"calculation": "relaxation and ground state"}, "method": {"name": "r²SCAN+U (U = 2.4 eV on Ni)", "program": "dft"}, "structure": {"left_out_as_possibly_compressed": true, "relaxed_in": null, "starting_structure": "a calculated one from the Alexandria database"}, "notes_on_the_results": {"notes": ["The electrons settled in another state when the bands were calculated."]}, "run_times": {"relaxation_and_ground_state": ["The learned potential PET-OMat, first guess at the structure, which DFT may not use (8 atoms): 12 s on 4 vCPUs (Intel Xeon).", "r²SCAN+U single point, 25 runs: from 12 s (8 atoms, 5×5×5 k-mesh, spin-polarised, light settings) to 1.7 min (16 atoms, 150 k-points, spin-polarised) on 4 vCPUs (Intel Xeon), summing to 12 min.", "r²SCAN+U single point, 4 runs (16 atoms, spin-polarised): from 13 s (64 k-points, light settings) to 58 s (160 k-points) on 16 vCPUs, summing to 2.5 min.", "r²SCAN+U search for the lowest filling of the orbitals (8 atoms, 16 k-points, spin-polarised, light settings): 21 s on 4 vCPUs (Intel Xeon).", "r²SCAN+U relaxation, 3 runs (spin-polarised): from 16 s (8 atoms, 7×7×7 k-mesh, 5 steps) to 2.5 min (16 atoms, 32 k-points, 9 steps) on 16 vCPUs (Intel Xeon), summing to 3.6 min.", "r²SCAN+U relaxation (8 atoms, 4×4×4 k-mesh, spin-polarised, 9 steps): 2.1 min on 4 vCPUs (Intel Xeon).", "r²SCAN+U single point with band energies, 5 runs (16 atoms, 160 k-points, bands at 81 k-points, spin-polarised): 2.2 to 7.7 min each on 16 vCPUs, summing to 27 min.", "Together these used 9.9 vCPU-hours."]}}